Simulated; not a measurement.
{"formula": "NiInPaS3", "space_group": "Cmcm", "property": "spin–orbit splittings at the band edges", "method": {"name": "r²SCAN with spin–orbit coupling", "program": "dft", "known_error": "In our tests on 11 semiconductors with no atom heavier than tellurium, r²SCAN's split-off energies were typically 5% under the measured ones (in Carrier and Wei, arXiv:cond-mat/0403409), while its gaps are usually too narrow, and its spin splittings have had only one test against measurement (Sakano et al., arXiv:1205.3005)."}, "notes": ["The bands, and so the gap, were made self-consistent with spin–orbit coupling, with no atom moved.", "The crystal has an inversion, which with time reversal keeps every level twofold, so no band's spins are split.", "Coordinates of k are in the reciprocal axes of the conventional cell.", "The remaining notes are on the crystal's structure and ground state.", "Few compounds of Pa have been made, so a missing competing phase is likelier than usual.", "With spin–orbit coupling a gap in r²SCAN is usually too narrow, so it needn't be nearer the real one than the gap without."], "structure": {"cell": {"a": 3.85, "b": 14.111, "c": 10.045}, "sites": [["Ni", "4c", 0, 0.4703, 0.25], ["In", "4c", 0, 0.7474, 0.25], ["Pa", "4a", 0, 0, 0], ["S", "4c", 0, 0.0603, 0.25], ["S", "8f", 0, 0.3761, 0.0688]], "relaxed_in": "r²SCAN", "starting_structure": "a calculated one from the Alexandria database"}, "values": {"r²SCAN_gap_without_the_coupling_eV": 0.55, "r²SCAN_gap_with_the_coupling_eV": 0.41, "valence_top_at": "near k = (0.03, 0, 0)", "conduction_bottom_at": "near k = (0.38, 1, 0)", "valence_spin_splitting_meV": 0, "valence_spin_splitting_coefficient_α_eV_Å": 0, "conduction_spin_splitting_meV": 0, "conduction_spin_splitting_coefficient_α_eV_Å": 0}, "ground_state": {"method": "r²SCAN", "program": "dft", "energy_above_hull_meV_per_atom": 36, "magnetic_order": "none"}, "notes_on_the_results": {"notes": ["Without the coupling, neither edge is a threefold level that lies clear of the other bands, so no split-off energy is given.", "The remaining notes are on the crystal's structure and ground state.", "At its size, the gap in r²SCAN is typically 20 to 40% too narrow, by our tests, and can be under half the real one."]}, "run_times": {"this_property": ["r²SCAN+SOC single point with band energies (12 atoms, 81 k-points, with a search for the band edges over many further k-points): 27 s on 16 vCPUs (Intel Xeon)."]}}